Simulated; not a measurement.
{"step": "cyclo[CCHCH(O)CH2CH2CH]* → cyclo[CCCH2CH2CH(O)CH]* + H*", "face": "Ru(0001)", "about": "Part of a network of reactions for the thermal atomic layer deposition of Ru on itself. The slab was cut from the crystal at rev-vdW-DF2's lattice (a = 2.711, c = 4.276 Å), and is 6.4 Å thick, with its lowest 50% of atoms held. In rev-vdW-DF2's tests of this slab with Cl, CO and an adatom, a finer k-mesh than the energies' moved an energy of adsorption by up to 0.01 eV (0.5%), a wider cell (where the site was the same) by 0.01 eV (0.6%), and more held layers by 0.07 eV (3.3%), where the percentages are of those energies' mean size.", "method": "Plane-wave PAW DFT in our DFT code. rev-vdW-DF2 made the structures and vibrations, from starts that learned potentials proposed, and r²SCAN+rVV10, optB88-vdW and RPBE are single points on those structures. optB88-vdW is close kin to rev-vdW-DF2, so their agreement shows little, and RPBE has no dispersion, so it binds large fragments too weakly. A star marks what is adsorbed. Each fragment is alone in its cell on a clean face, where a film that grows is crowded and rough. Energies are electronic, with no zero-point energy unless they say so. The slab is Ru64, with its lowest 32 atoms held, in a cell of 1.02 nm² by 25 Å, with a dipole correction. Its k-mesh is 2×2 shifted for structures and 3×3 shifted for energies, which are extrapolated from a Gaussian smearing of 0.2 eV. Each energy had a search for lower electronic states. rev-vdW-DF2's also tested for a magnet, and the other methods have spin only where it found one. Wavenumbers are with the slab held still, so by the reduced mass the stretch of a bond to one of its atoms is too low, by up to about half where that atom is much the lighter. Reactants and products are each at their lowest found, and apart, from runs that aren't among those timed here. Atoms count as bonded within 1.22 times the sum of their covalent radii plus 0.1 Å, and hollows of different stacking aren't told apart.", "search": "The learned potential PET-MAD began 18 scans and 40 guesses with the bonds half made, and refined the lowest, which it also tried at 24 other places. Another learned potential climbed from 32 copies of the lowest tops. DFT tried 2 of the lowest paths, and a lower one may exist. Moves between sites and conformers are taken to be faster than the step. One calculator jumped between all these structures, which is the likely cause of any warning on its trajectory's energy.", "known_errors": ["Against 15 barriers of small molecules on Ru, Rh, Ir and NiAl, derived from measurements (three are those of functionals that match molecular beams, one of them RPBE), the mean absolute error was 0.41 eV (46% of the mean size) in rev-vdW-DF2, 0.50 (55%) in r²SCAN+rVV10, 0.35 (39%) in optB88-vdW and 0.16 (18%) in RPBE. On average rev-vdW-DF2 put the 7 from the gas 0.56 eV (77%) too low, the 5 splittings on the surface 0.29 eV (31%) too low and the 3 recombinations 0.28 eV (22%) too high. In rev-vdW-DF2, 29 differences between them of over 0.2 eV (0.87 on average) were 58% off, and 86% had the right sign. So rev-vdW-DF2 missed our pass mark (0.2 eV and 25%, with differences under 50% off and 85% right in sign). RPBE met it. Trends between faces are barely tested. No measured case had a halogen, a precursor or a large ligand, or was on Mo or a silicide.", "A random 162 steps were searched again on PET-MAD alone, about three times as hard and from another seed. In rev-vdW-DF2 its top was over 0.1 eV lower (about 14% of a typical barrier) in 24, and that much higher in 11. Only 10 of the lower ones were converged saddles that lead to the products, and those were at most 0.5 eV lower.", "As a test of the program alone, VASP made r²SCAN+rVV10 single points on the same structures for 1099 steps of smaller fragments without spin. Its barriers differed from our DFT code's by a mean 0.004 eV (0.6% of their mean size), and by at most 0.03."], "outcome": "The top is a saddle that was converged on DFT's forces, with a negative curvature along its mode. DFT relaxations from its two sides gave the structures before and after it. Those could stop at 0.05 eV/Å, so either may be a shelf and no true minimum.", "top_above_the_reactants_eV": {"rev-vdW-DF2": 0.44, "r²SCAN+rVV10": 0.42, "optB88-vdW": 0.53, "RPBE": 0.58, "range": "0.16 eV, 32% of their mean size (0.11 eV without RPBE)"}, "reaction_energy_eV": {"rev-vdW-DF2": -0.2, "r²SCAN+rVV10": -0.3, "optB88-vdW": -0.05, "RPBE": -0.07, "range": "0.25 eV, 161% of their mean size (0.25 eV without RPBE)", "signs": "agree"}, "rates": {"about": "By transition-state theory, at kT/h over the highest in free energy of the top and the two sides, with no tunnelling, diffusion or count of equivalent paths. Where two fragments meet, a constant is per site, and is to be multiplied by both coverages. The adsorbate's atoms vibrate harmonically on a rigid slab, with imaginary modes and those under 50 cm⁻¹ raised to that, which understates the entropy of what is loosely bound.", "°C": [200, 300, 400], "forward": {"rev-vdW-DF2_zero_point_change_to_the_top_eV": -0.15, "rev-vdW-DF2_prefactor_over_the_top_at_300_°C_per_s": "7.2e+12", "log10_rate_constant_per_s": {"rev-vdW-DF2": [9.7, 10.3, 10.7], "r²SCAN+rVV10": [9.8, 10.4, 10.9], "optB88-vdW": [8.7, 9.4, 10.0], "RPBE": [8.2, 9.1, 9.7], "range": [1.6, 1.3, 1.2], "range_without_RPBE": [1.1, 1.0, 0.9]}}, "backward": {"rev-vdW-DF2_zero_point_change_to_the_top_eV": 0.0, "rev-vdW-DF2_prefactor_over_the_top_at_300_°C_per_s": "5.8e+12", "log10_rate_constant_per_s": {"rev-vdW-DF2": [5.9, 7.1, 8.0], "r²SCAN+rVV10": [5.1, 6.4, 7.4], "optB88-vdW": [6.5, 7.6, 8.4], "RPBE": [5.8, 7.0, 7.9], "range": [1.4, 1.2, 1.0], "range_without_RPBE": [1.4, 1.2, 1.0]}}}, "in_rev-vdW-DF2": {"apart": {"cyclo[CCHCH(O)CH2CH2CH]*": "O to 2 Ru; C to 1 Ru (×2); C to 3 Ru", "H*": "H to 3 Ru", "cyclo[CCCH2CH2CH(O)CH]*": "O to 2 Ru; C to 1 Ru; C to 3 Ru (×2)"}, "along_the_path": {"before": {"eV_against_the_top_on_the_structures_mesh": -0.37, "parting_C7–H8_Å": 1.14, "bonded": "O to 2 Ru; C to 1 Ru; C to 2 Ru (×2); H to 1 Ru"}, "top": {"eV_against_the_top_on_the_structures_mesh": 0.0, "parting_C7–H8_Å": 1.59, "bonded": "O to 2 Ru; C to 1 Ru; C to 2 Ru (×2); H to 1 Ru"}, "after": {"eV_against_the_top_on_the_structures_mesh": -0.61, "parting_C7–H8_Å": 2.89, "bonded": "O to 2 Ru; C to 1 Ru; C to 3 Ru (×2); H to 3 Ru"}}, "at_the_top": {"bonds_to_the_slab_Å": {"O1–Ru(s)": [2.07, 2.18], "C4–Ru(s)": [2.23], "C6–Ru(s)": [2.0, 2.24], "C7–Ru(s)": [2.15, 2.15], "H8–Ru(s)": [1.67]}, "own_bonds_Å": {"O1–C2": 1.46, "C2–C4": 1.52, "C4–C6": 1.47, "C6–C7": 1.43, "C7–C9": 1.52, "C2–C12": 1.54, "C9–C12": 1.55}, "bader_charge_e": -1.06, "bader_charges_e": {"O1": -0.97, "C2": 0.43, "C4": -0.14, "C6": -0.28, "C7": -0.24, "C9": 0.05, "C12": 0.04}, "work_function_eV": {"clean": 5.3, "with_it": 4.37}, "d_band_centre_of_the_bonded_atoms_when_clean_eV": -1.46, "largest_move_of_a_slab_atom_Å": 0.14, "wavenumbers_cm-1": "815i 116 154 176 217 241 283 327 376 458 477 500 533 614 645 759 781 795 851 872 896 928 989 1028 1060 1144 1148 1204 1235 1253 1280 1296 1309 1407 1424 1838 2888 2940 2951 2959 2989 2991", "structure_Å": "O1 0.00 0.00 1.61; C2 0.91 0.29 2.71; H3 0.57 1.22 3.19; C4 2.32 0.43 2.13; H5 3.03 0.98 2.75; C6 2.74 -0.87 1.60; C7 2.00 -2.08 1.77; H8 2.88 -3.41 1.76; C9 1.12 -2.25 3.00; H10 1.60 -2.94 3.71; H11 0.18 -2.75 2.70; C12 0.84 -0.89 3.68; H13 1.58 -0.71 4.48; H14 -0.15 -0.92 4.16; Ru(s) -0.21 1.30 0.00; Ru(s) 1.11 -1.10 0.08; Ru(s) 2.50 1.30 0.09; Ru(s) 3.94 -1.09 0.01; Ru(s) 2.50 -3.40 0.14"}}, "run_times": ["a search for a fragment's poses with the learned potential PET-MAD (78 atoms): 341 s on 16 vCPUs (AMD EPYC).", "a search for a step's saddles with the learned potential PET-MAD (78 atoms): 385 s on 16 vCPUs (AMD EPYC).", "rev-vdW-DF2 search for a saddle and its ends in our DFT code, with the learned potential PET-MAD choosing the steps (78 atoms): 541 s on 16 vCPUs (AMD EPYC).", "rev-vdW-DF2 relaxation of a slab in our DFT code (64 atoms): 29 s on 16 vCPUs (AMD EPYC).", "rev-vdW-DF2 single point on a slab in our DFT code, with a search for lower electronic states, 3 runs (64 to 78 atoms): 18 to 319 s each on 16 vCPUs (AMD EPYC).", "r²SCAN+rVV10 single point on a slab in our DFT code, with a search for lower electronic states, 2 runs (64 to 78 atoms): 115 to 138 s each on 16 vCPUs (AMD EPYC).", "optB88-vdW single point on a slab in our DFT code, with a search for lower electronic states, 2 runs (64 to 78 atoms): 35 to 54 s each on 16 vCPUs (AMD EPYC).", "RPBE single point on a slab in our DFT code, with a search for lower electronic states, 2 runs (64 to 78 atoms): 31 to 41 s each on 16 vCPUs (AMD EPYC).", "searches for saddles and their ends with a learned potential, and not DFT (78 atoms): 13 s on one shared H100.", "rev-vdW-DF2 force constants of an adsorbate by finite differences in our DFT code, 3 runs (78 atoms): 332 to 414 s each on 16 vCPUs (AMD EPYC)."]}